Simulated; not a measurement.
{"formula": "CdZnS2", "space_group": "P3m1", "property": "spin–orbit splittings at the band edges", "method": {"name": "r²SCAN with spin–orbit coupling", "program": "dft", "known_error": "In our tests on 11 semiconductors with no atom heavier than tellurium, r²SCAN's split-off energies were typically 5% under the measured ones (in Carrier and Wei, arXiv:cond-mat/0403409), while its gaps are usually too narrow, and its spin splittings have had only one test against measurement (Sakano et al., arXiv:1205.3005)."}, "notes": ["The bands, and so the gap, were made self-consistent with spin–orbit coupling, with no atom moved.", "The remaining notes are on the crystal's structure and ground state.", "The gap in r²SCAN is typically 20 to 30% too narrow, by our tests."], "structure": {"cell": {"a": 3.965, "c": 6.576}, "sites": [["Cd", "1a", 0, 0, 0], ["Zn", "1b", "1/3", "2/3", 0.4932], ["S", "1a", 0, 0, 0.3852], ["S", "1b", "1/3", "2/3", 0.8468]], "relaxed_in": "r²SCAN", "starting_structure": "a calculated one from the Materials Project"}, "values": {"r²SCAN_gap_without_the_coupling_eV": 1.88, "r²SCAN_gap_with_the_coupling_eV": 1.87, "valence_top_at": "Γ", "conduction_bottom_at": "Γ", "valence_spin_splitting_meV": 0, "valence_spin_splitting_coefficient_α_eV_Å": "under 0.05", "conduction_spin_splitting_meV": 0, "conduction_spin_splitting_coefficient_α_eV_Å": "under 0.05"}, "ground_state": {"method": "r²SCAN", "program": "dft", "energy_above_hull_meV_per_atom": 36, "magnetic_order": "none"}, "notes_on_the_results": {"notes": ["Without the coupling, the valence edge at Γ has three levels within 249 meV. With it, the second pair of levels there lies 32 meV lower than the first, and the third 269 meV lower. The closest fit to one threefold level has a split-off energy of 52 meV. That doesn't count as a value, since unrelated levels can fit an energy so far under their spread by chance.", "Without the coupling, the conduction edge isn't a threefold level that lies clear of the other bands, so it gets no split-off energy.", "Spins at the valence edge: the band's two branches lie within 1 meV of each other. Near Γ they have no splitting that is linear in k, or one with a coefficient under 0.05 eV Å. The fit gives about 0.016, which is too small to be resolved here.", "Spins at the conduction edge: the band's two branches lie within 1 meV of each other. Near Γ they have no splitting that is linear in k, or one with a coefficient under 0.05 eV Å. The fit gives about 0.012, which is too small to be resolved here.", "The remaining notes are on the crystal's structure and ground state.", "Another structure of this formula, one built by analogy in space group I-42d, lies 28 meV per atom below the crystal."]}, "run_times": {"this_property": ["r²SCAN+SOC single point with band energies (4 atoms, 144 k-points, with a search for the band edges over many further k-points): 7 s on 16 vCPUs (AMD EPYC)."]}}